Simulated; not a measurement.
{"formula": "InSbS", "space_group": "C2/m", "property": "point defect", "of": {"defect": "O on S's site"}, "method": {"name": "HSE06 supercell at one k-point, with the atoms held where r²SCAN+rVV10 left them after a search in PBEsol, and corrected for its size", "program": "VASP 6.6.1, with our DFT code for the band gap and the permittivities, and pydefect 0.10.1 for the correction", "known_error": "This sort of defect wasn't checked systematically, but donors' levels deeper than 0.1 eV were 0.3 eV from measured ones on average, and anion vacancies' 0.5 eV."}, "notes": ["Charges from +2 to −2 were calculated, in a supercell of 48 atoms whose images lie 11.2 Å apart. There, at one mean-value k-point, away from Γ, VASP relaxed 18 defect structures with PBEsol, and then, with r²SCAN+rVV10, the best at each charge that the defect held. A relaxation stops, often at its first step in the second functional, once it is predicted to gain under 4 meV more in the first or 8 meV in the second, and that gain is counted. One that runs out of steps may have up to 50 meV left. The size correction (after Kumagai and Oba) uses a static permittivity of 7.8 to 12.8 by axis.", "An electron that might trap itself beside it wasn't sought. Only the nearest neighbours are listed, so longer bonds may be left out.", "The remaining notes are on the crystal's structure and ground state.", "Without spin–orbit coupling, a narrow gap in r²SCAN+rVV10 of a compound of Sb, Te, Hg or Tl can be too wide as well as too narrow."], "caution": "The crystal's structure or ground state is in some doubt; see the notes after the results.", "structure": {"cell": {"a": 12.235, "b": 3.984, "c": 7.87, "beta": 112.81}, "sites": [["In", "4i", 0.176, 0, 0.1063], ["Sb", "4i", 0.1584, 0, 0.448], ["S", "4i", 0.3891, 0, 0.1122]], "relaxed_in": "r²SCAN+rVV10", "starting_structure": "a calculated one from the Alexandria database"}, "values": {"host_band_gap_eV": 1.41, "stable_charges": [0], "transition_levels": []}, "ground_state": {"method": "r²SCAN+rVV10", "program": "our DFT code", "energy_above_hull_meV_per_atom": 57, "magnetic_order": "none"}, "notes_on_the_results": {"notes": ["VASP then ran HSE06 on three of the defect's structures and on the perfect cell, with the atoms held. Those are the states that were stable in r²SCAN or might become so, and the hybrid hasn't tested any other charge. The valence-band top is the perfect cell's highest level, moved by r²SCAN's step from its k-point to the true top, and the gap of 1.4 eV is HSE06's by our DFT code. These values leave out spin–orbit coupling, which narrows the ground state's gap by 0.06 eV.", "The defect is neutral at every Fermi level, with no level found in the gap. No positive state was found to be stable in the gap. No negative state was found to be stable in the gap (though the crossing (0/−2) lies only 0.14 eV inside the conduction band).", "Counting from the valence-band top, the study from r²SCAN+rVV10's energies, in the same gap, has no level in the gap.", "At a charge of 0, it has 3 In at 2.15 Å, where S had 3 In at 2.55 to 2.59 Å, and lies 0.7 Å off the site.", "The remaining notes are on the crystal's structure and ground state.", "The crystal lies 57 meV per atom above another structure of this formula, one from our own calculations in space group Pnma."]}, "run_times": {"this_property": ["Our DFT code, r²SCAN single point, 2 runs (6 atoms): 3 s (60 k-points) and 10 s (240 k-points) on 4 vCPUs.", "Our DFT code, r²SCAN single point with band energies (6 atoms, 60 k-points, bands at 114 k-points): 4 s on 16 vCPUs (AMD EPYC).", "Our DFT code, r²SCAN single point with band energies, 4 runs (6 atoms): from 3 s (60 k-points, bands at 11 k-points) to 12 s (108 k-points, bands at 4 k-points) on 4 vCPUs, summing to 24 s.", "Our DFT code, HSE06 single point with band energies (6 atoms, 108 k-points, bands at 5 k-points): 82 s on 16 vCPUs (AMD EPYC).", "Our DFT code, r²SCAN DFPT Γ-point phonons, permittivity and Born charges with their ground state (6 atoms, 108 k-points, further k-points of its own for the field's response): 32 s on 16 vCPUs (AMD EPYC).", "pydefect, finite-size charge corrections, 19 runs: 2 to 3 s each on 4 vCPUs, summing to 39 s.", "Its runs, timed or not, include those on the perfect crystal, and the semilocal search for the defect's structures."]}}